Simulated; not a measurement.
{"material": "amorphous Al₀.₆Ge₀.₄O₁.₇ on Si", "family": "amorphous insulators on silicon, germanium and other cubic channels", "design": {"channel": "Si", "host": "Al", "guest": "Ge", "share": 0.4, "nitrogen": 0}, "what": "one cell of amorphous Al₀.₆Ge₀.₄O₁.₇", "formula": "Al26Ge17O73", "method": "Quenched from the melt with the learned potential PET-MAD, which also gave the vibrations, and relaxed with its cell in r²SCAN (our DFT code). The gap with vibrations is from one snapshot, so its difference from the gap at rest is noisy. A gap is at Γ. It passes over one filled level for every 20 anions, and up to as many empty ones that are spread over fewer than ten atoms. The optical permittivity is from r²SCAN in VASP.", "check_against_measurements": {"summary": "This method failed its check, against internal photoemission from one group on 12 channels and photoemission from seven groups on silicon. Between channels, a change in the insulator's conduction edge over the channel's valence edge was 0.68 eV off (root mean square), where 0.5 was allowed and predicting no change gives 0.70. A change of insulator was 0.69 eV off for electrons, against 0.64, and 0.87 for holes, against 0.92. Without silica, both were about twice as far off as predicting no change. Against internal photoemission, the conduction edges of insulators other than silica lay 0.5 eV too low on silicon, on average, and 0.5 eV too high on germanium. Barriers for holes were 0.7 eV too high on average, and Al₂O₃'s and HfO₂'s on silicon 0.9 to 2.3 eV too high. Nine of the alloy channels weren't compared, SiGe among them. The channel's gap, which the barrier for electrons subtracts, is unchecked, as are the density, the permittivity and the bonds.", "properties": {}}, "caveats": ["By our own rule, a cell is partly crystallised if its cations' strongest Bragg peak is over half a perfect crystal's. Glassy ones have 0.15 to 0.4 of it, and some lie between.", "The hybrid's gaps of these glasses can miss those of real films by about 2 eV either way. Silica's is 9.9 eV against a measured 8.9 (Afanas'ev and Stesmans, 2000)."], "quench_ps": 15.3, "partly_crystallised": false, "density_g_cm3": 3.278, "optical_permittivity_zz": 2.621, "gap_ev": {"r2scan": 3.951, "hse06": 5.132, "dielectric_dependent_pbe0": 7.273, "dielectric_dependent_pbe0_with_vibrations": 6.921}, "cations": {"Al": {"anions_around": 4.385, "median_bond_angstrom": 1.79}, "Ge": {"anions_around": 4.176, "median_bond_angstrom": 1.765}}, "largest_force_left_ev_angstrom": 0.033, "structure_from_learned_potential": {"lattice_angstrom": [[11.654, 0.0, 0.0], [0.0, 11.654, 0.0], [0.0, 0.0, 11.654]], "sites_fractional": [["O", 0.3897, 0.7418, 0.3924], ["O", 0.244, 0.9928, 0.329], ["O", 0.803, 0.6425, 0.6416], ["O", 0.3208, 0.521, 0.3394], ["Al", 0.6974, 0.7891, 0.05], ["Al", 0.9083, 0.0082, 0.4621], ["Al", 0.4661, 0.7806, 0.5256], ["Al", 0.0448, 0.2807, 0.2391], ["O", 0.662, 0.0906, 0.2243], ["O", 0.9108, 0.4443, 0.527], ["O", 0.1598, 0.0875, 0.9599], ["Al", 0.6263, 0.9433, 0.193], ["O", 0.0584, 0.3165, 0.3849], ["O", 0.124, 0.407, 0.8413], ["Al", 0.2968, 0.449, 0.06], ["Ge", 0.9712, 0.4124, 0.9136], ["Al", 0.745, 0.7714, 0.5632], ["O", 0.9822, 0.5922, 0.2272], ["O", 0.9318, 0.4467, 0.7672], ["Al", 0.9643, 0.2887, 0.5023], ["O", 0.9708, 0.6892, 0.4501], ["Al", 0.6818, 0.6191, 0.2177], ["O", 0.9619, 0.8372, 0.2481], ["Al", 0.5325, 0.1549, 0.827], ["O", 0.509, 0.2021, 0.9688], ["O", 0.3683, 0.8569, 0.1812], ["Al", 0.2813, 0.1325, 0.2884], ["O", 0.5256, 0.3848, 0.3384], ["O", 0.2973, 0.3326, 0.7259], ["O", 0.9131, 0.2683, 0.1753], ["O", 0.5443, 0.2906, 0.7636], ["O", 0.129, 0.4098, 0.2044], ["O", 0.5456, 0.911, 0.3189], ["Al", 0.1991, 0.4137, 0.3486], ["O", 0.4214, 0.4341, 0.1386], ["O", 0.7157, 0.4095, 0.6884], ["O", 0.2916, 0.2856, 0.3438], ["O", 0.7612, 0.9012, 0.13], ["O", 0.7366, 0.6482, 0.0744], ["Al", 0.8882, 0.9533, 0.1901], ["Ge", 0.8616, 0.2498, 0.0371], ["Ge", 0.3756, 0.9521, 0.7963], ["O", 0.6099, 0.7496, 0.5104], ["Ge", 0.0728, 0.4129, 0.6983], ["O", 0.5408, 0.005, 0.0775], ["O", 0.0358, 0.8864, 0.9012], ["O", 0.85, 0.8692, 0.5039], ["O", 0.7427, 0.2823, 0.3421], ["Ge", 0.62, 0.455, 0.793], ["O", 0.7762, 0.6799, 0.3153], ["Ge", 0.3923, 0.9701, 0.0768], ["Al", 0.7226, 0.5095, 0.0088], ["Ge", 0.7421, 0.136, 0.3512], ["O", 0.1803, 0.7417, 0.2942], ["O", 0.5819, 0.7961, 0.1483], ["O", 0.8263, 0.399, 0.9832], ["O", 0.3743, 0.7046, 0.6204], ["O", 0.2619, 0.9048, 0.713], ["Ge", 0.5163, 0.0145, 0.429], ["Al", 0.612, 0.1503, 0.0793], ["O", 0.4056, 0.0941, 0.7768], ["Ge", 0.0844, 0.5408, 0.1327], ["O", 0.1486, 0.1768, 0.2058], ["Al", 0.0223, 0.5509, 0.501], ["O", 0.0068, 0.5235, 0.0066], ["O", 0.0541, 0.2878, 0.6244], ["O", 0.9819, 0.2629, 0.9447], ["O", 0.9979, 0.8292, 0.6736], ["Ge", 0.0241, 0.8209, 0.5276], ["O", 0.4947, 0.8605, 0.7717], ["O", 0.0931, 0.5426, 0.6328], ["O", 0.1405, 0.5386, 0.4141], ["Al", 0.4982, 0.3497, 0.0217], ["Al", 0.4787, 0.7736, 0.2674], ["O", 0.4937, 0.4974, 0.7204], ["O", 0.6942, 0.8102, 0.9045], ["Al", 0.2102, 0.1724, 0.0676], ["O", 0.4545, 0.935, 0.5347], ["O", 0.4333, 0.1308, 0.3681], ["O", 0.9149, 0.6945, 0.8508], ["O", 0.1649, 0.8996, 0.1081], ["Al", 0.4327, 0.2824, 0.4049], ["Al", 0.6488, 0.3538, 0.2523], ["Ge", 0.2467, 0.7603, 0.668], ["Al", 0.8298, 0.4927, 0.6521], ["Al", 0.2632, 0.3492, 0.8678], ["Al", 0.7771, 0.7025, 0.7925], ["O", 0.5344, 0.6241, 0.2618], ["O", 0.2211, 0.5748, 0.0857], ["O", 0.696, 0.474, 0.1761], ["Ge", 0.0332, 0.7712, 0.8078], ["Al", 0.2531, 0.6573, 0.3974], ["O", 0.7489, 0.1612, 0.0145], ["O", 0.605, 0.429, 0.9481], ["Ge", 0.6352, 0.9049, 0.7981], ["O", 0.6519, 0.0766, 0.4594], ["O", 0.442, 0.3158, 0.5437], ["O", 0.1679, 0.7046, 0.7857], ["O", 0.1701, 0.7509, 0.5322], ["O", 0.7289, 0.8303, 0.7056], ["Al", 0.4508, 0.4992, 0.272], ["Ge", 0.4369, 0.3611, 0.6811], ["O", 0.0476, 0.9542, 0.4676], ["O", 0.8529, 0.0313, 0.3184], ["O", 0.7103, 0.5755, 0.8531], ["Ge", 0.921, 0.7074, 0.301], ["O", 0.3471, 0.9234, 0.9449], ["O", 0.2302, 0.3106, 0.0162], ["Ge", 0.0779, 0.9747, 0.0103], ["Ge", 0.2196, 0.8742, 0.2444], ["O", 0.5826, 0.2844, 0.1394], ["O", 0.885, 0.1585, 0.4856], ["O", 0.6419, 0.05, 0.819], ["O", 0.9623, 0.0287, 0.0873], ["O", 0.3789, 0.4221, 0.9325], ["O", 0.3338, 0.101, 0.1341]]}, "structure_after_r2scan": {"lattice_angstrom": [[11.787, -0.033, -0.04], [-0.033, 11.267, -0.066], [-0.04, -0.066, 11.842]], "sites_fractional": [["O", 0.3869, 0.7456, 0.3958], ["O", 0.2378, 0.9866, 0.3226], ["O", 0.8017, 0.6389, 0.6416], ["O", 0.3181, 0.5201, 0.3378], ["Al", 0.705, 0.7969, 0.0462], ["Al", 0.8971, 0.0037, 0.4603], ["Al", 0.4645, 0.7777, 0.5284], ["Al", 0.0434, 0.2764, 0.2383], ["O", 0.6617, 0.0969, 0.2297], ["O", 0.9102, 0.4404, 0.5281], ["O", 0.1698, 0.0829, 0.965], ["Al", 0.6342, 0.9436, 0.2006], ["O", 0.0553, 0.31, 0.383], ["O", 0.1223, 0.3956, 0.8385], ["Al", 0.3004, 0.458, 0.0553], ["Ge", 0.9723, 0.4085, 0.9118], ["Al", 0.7392, 0.7681, 0.5645], ["O", 0.9792, 0.5889, 0.2238], ["O", 0.9327, 0.44, 0.7662], ["Al", 0.9637, 0.2856, 0.4992], ["O", 0.9708, 0.6881, 0.448], ["Al", 0.6738, 0.6374, 0.2087], ["O", 0.964, 0.8387, 0.2505], ["Al", 0.5281, 0.1584, 0.8302], ["O", 0.5102, 0.1997, 0.972], ["O", 0.3716, 0.8516, 0.1805], ["Al", 0.281, 0.13, 0.2891], ["O", 0.5218, 0.3833, 0.3361], ["O", 0.2975, 0.3438, 0.725], ["O", 0.9138, 0.2636, 0.1737], ["O", 0.5379, 0.2956, 0.7652], ["O", 0.1264, 0.4095, 0.2075], ["O", 0.5491, 0.9107, 0.3209], ["Al", 0.1971, 0.4119, 0.348], ["O", 0.4209, 0.4386, 0.1359], ["O", 0.7166, 0.4015, 0.6937], ["O", 0.2899, 0.2836, 0.3479], ["O", 0.7655, 0.9104, 0.1294], ["O", 0.7486, 0.6546, 0.0699], ["Al", 0.8934, 0.9574, 0.1904], ["Ge", 0.8622, 0.2464, 0.0372], ["Ge", 0.3745, 0.9502, 0.8035], ["O", 0.605, 0.7416, 0.5148], ["Ge", 0.0719, 0.4057, 0.6982], ["O", 0.5461, 0.9988, 0.0834], ["O", 0.0388, 0.8933, 0.8908], ["O", 0.8353, 0.8698, 0.5034], ["O", 0.7451, 0.2971, 0.3383], ["Ge", 0.6216, 0.4541, 0.7942], ["O", 0.7743, 0.6827, 0.311], ["Ge", 0.3987, 0.9686, 0.0792], ["Al", 0.7243, 0.5115, 0.0095], ["Ge", 0.7454, 0.1461, 0.3546], ["O", 0.1804, 0.7332, 0.2924], ["O", 0.5977, 0.787, 0.1567], ["O", 0.8305, 0.4008, 0.9858], ["O", 0.3699, 0.6983, 0.6174], ["O", 0.263, 0.9045, 0.7172], ["Ge", 0.52, 0.0171, 0.4311], ["Al", 0.6141, 0.1505, 0.0821], ["O", 0.3981, 0.0986, 0.7879], ["Ge", 0.0856, 0.5419, 0.1333], ["O", 0.1517, 0.1754, 0.2039], ["Al", 0.0229, 0.548, 0.503], ["O", 0.0193, 0.5213, 0.0026], ["O", 0.0529, 0.2792, 0.6193], ["O", 0.9787, 0.2545, 0.9442], ["O", 0.9969, 0.8268, 0.6683], ["Ge", 0.0294, 0.8205, 0.5264], ["O", 0.4925, 0.8581, 0.773], ["O", 0.0907, 0.5401, 0.634], ["O", 0.142, 0.5358, 0.4209], ["Al", 0.4996, 0.3532, 0.023], ["Al", 0.4766, 0.7743, 0.2743], ["O", 0.5003, 0.508, 0.7208], ["O", 0.6939, 0.8172, 0.9041], ["Al", 0.2158, 0.1747, 0.0703], ["O", 0.4607, 0.9376, 0.5373], ["O", 0.4308, 0.1283, 0.3701], ["O", 0.9156, 0.6946, 0.8457], ["O", 0.1623, 0.8786, 0.1003], ["Al", 0.4304, 0.2842, 0.408], ["Al", 0.6462, 0.3624, 0.251], ["Ge", 0.2462, 0.7571, 0.6676], ["Al", 0.8293, 0.4853, 0.6532], ["Al", 0.2645, 0.3499, 0.8665], ["Al", 0.7786, 0.7024, 0.7897], ["O", 0.5305, 0.6257, 0.2672], ["O", 0.2212, 0.5814, 0.0906], ["O", 0.6861, 0.4847, 0.1699], ["Ge", 0.0334, 0.7708, 0.8017], ["Al", 0.2532, 0.657, 0.3994], ["O", 0.7479, 0.157, 0.0166], ["O", 0.6065, 0.4296, 0.9478], ["Ge", 0.6319, 0.9058, 0.7968], ["O", 0.6509, 0.0879, 0.4586], ["O", 0.4409, 0.3231, 0.5448], ["O", 0.1666, 0.701, 0.782], ["O", 0.1721, 0.7539, 0.5314], ["O", 0.7238, 0.8291, 0.7059], ["Al", 0.4462, 0.4989, 0.2715], ["Ge", 0.4355, 0.3709, 0.6808], ["O", 0.0382, 0.9585, 0.4683], ["O", 0.8507, 0.0331, 0.3165], ["O", 0.7122, 0.5767, 0.8531], ["Ge", 0.918, 0.7054, 0.3001], ["O", 0.3546, 0.9163, 0.9497], ["O", 0.2315, 0.3155, 0.015], ["Ge", 0.0825, 0.9695, 0.0093], ["Ge", 0.2189, 0.8655, 0.2353], ["O", 0.5825, 0.2885, 0.1389], ["O", 0.8724, 0.1604, 0.4821], ["O", 0.6378, 0.0561, 0.8126], ["O", 0.97, 0.0265, 0.0866], ["O", 0.3805, 0.4258, 0.9309], ["O", 0.338, 0.1012, 0.1375]]}, "run_times": ["r²SCAN and HSE06 on the channel's crystal in our DFT code (8 atoms): 26 s on 16 vCPUs (Intel Xeon).", "melt, quench and vibrations of the glass with PET-MAD, 6 runs (116 atoms): 2,377 to 3,209 s each on 4 vCPUs (AMD EPYC).", "r²SCAN relaxation of the glass in our DFT code, 6 runs (116 atoms): 170 to 387 s each on 16 vCPUs (AMD EPYC, Intel Xeon).", "levels of the glass in our DFT code, once with HSE06 and twice with dielectric-dependent PBE0, 6 runs (116 atoms): 204 to 743 s each on 16 vCPUs (AMD EPYC, Intel Xeon).", "melt and quench of the insulator on the channel with PET-MAD, 10 runs (239 atoms): 960 to 1,611 s each on 16 vCPUs (AMD EPYC, Intel Xeon).", "r²SCAN relaxation of the stack in our DFT code, 10 runs (239 atoms): 114 to 438 s each on 16 vCPUs (AMD EPYC, Intel Xeon)."]}